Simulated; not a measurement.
{"formula": "Ta3Al2C", "space_group": "P4_132", "property": "Raman spectrum", "method": {"name": "harmonic modes at Γ, from force constants by perturbation theory in r²SCAN", "program": "The DFT code, with our own scripts for the modes and their symmetries", "known_error": "In our tests on 8 metals, half of 23 measured Raman lines were met within 2.1%, but three were 13 to 15% off."}, "notes": ["Only a few kinds of bond are examined in naming a mode's motion, so it may also stretch others.", "The lines' areas aren't calculated.", "The k-points can move a metal's low modes far: in our tests a denser mesh raised one by half in one metal, and made a large imaginary one real in another.", "The values leave out spin–orbit coupling."], "caution": "Some of these results are doubtful; see the notes after them.", "values": {"lines_allowed_by_symmetry": 16, "strongest_line_cm-1": null, "strongest_line_percent_of_area": null, "strongest_line_efficiency_1e-9_per_cm_per_sr": null, "total_efficiency_1e-9_per_cm_per_sr": null, "lines": [{"frequency_cm-1": 125, "symmetry": "T2", "kinetic_energy_and_motion": "Ta 99%"}, {"frequency_cm-1": 128, "symmetry": "E", "kinetic_energy_and_motion": "Ta 95%"}, {"frequency_cm-1": 135, "symmetry": "E", "kinetic_energy_and_motion": "Ta 99%"}, {"frequency_cm-1": 141, "symmetry": "T2", "kinetic_energy_and_motion": "Ta 99%"}, {"frequency_cm-1": 147, "symmetry": "E", "kinetic_energy_and_motion": "Ta 95%"}, {"frequency_cm-1": 156, "symmetry": "A1", "kinetic_energy_and_motion": "Ta 94%"}, {"frequency_cm-1": 172, "symmetry": "T2", "kinetic_energy_and_motion": "Ta 99%"}, {"frequency_cm-1": 195, "symmetry": "T2", "kinetic_energy_and_motion": "Ta 99%"}, {"frequency_cm-1": 213, "symmetry": "E", "kinetic_energy_and_motion": "Al 91%"}, {"frequency_cm-1": 294, "symmetry": "T2", "kinetic_energy_and_motion": "Al 97%"}, {"frequency_cm-1": 306, "symmetry": "A1", "kinetic_energy_and_motion": "Al 94%"}, {"frequency_cm-1": 349, "symmetry": "T2", "kinetic_energy_and_motion": "Al 100%"}, {"frequency_cm-1": 384, "symmetry": "T2", "kinetic_energy_and_motion": "Al 99%"}, {"frequency_cm-1": 389, "symmetry": "E", "kinetic_energy_and_motion": "Al 99%"}, {"frequency_cm-1": 596, "symmetry": "E", "kinetic_energy_and_motion": "C 98%; stretches Ta–C"}, {"frequency_cm-1": 599, "symmetry": "T2", "kinetic_energy_and_motion": "C 98%; stretches Ta–C"}], "optical_modes_by_where_symmetry_allows_them": {"Raman": "2A1 + 6E + 8T2", "infrared": "9T1", "neither Raman nor infrared": "4A2"}}, "structure": {"cell": {"a": 7.059}, "sites": [["Ta", "12d", 0.125, 0.2049, 0.4549], ["Al", "8c", 0.0704, 0.0704, 0.0704], ["C", "4a", 0.375, 0.375, 0.375]], "relaxed_in": "r²SCAN", "starting_structure": "a calculated one from the Materials Project"}, "ground_state": {"method": "r²SCAN", "program": "dft", "energy_above_hull_meV_per_atom": 0, "magnetic_order": "none"}, "notes_on_the_results": {"notes": ["In r²SCAN the crystal has no gap, so any laser would be in resonance.", "A separate calculation of its harmonic spectrum, by frozen waves, found no imaginary mode at its own wavevectors."]}, "run_times": {"this_property": ["r²SCAN DFPT Γ-point phonons with their ground state (24 atoms, 256 k-points): 40 min on 16 vCPUs (AMD EPYC)."]}}